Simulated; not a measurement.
{"fragment": "Ru(OH)", "formula": "RuHO", "face": "CsCl-type RuSi(110)", "about": "Part of a network of reactions for the thermal atomic layer deposition of RuSi on itself. The slab was cut from the crystal at rev-vdW-DF2's lattice (a = 2.931 Å), and is 6.3 Å thick, with its lowest 50% of atoms held and Ru and Si outermost. In rev-vdW-DF2 it had the lowest surface energy of 8 endings of 5 low-index faces that aren't polar, each in its smallest cell, at chemical potentials midway between those of the film's equilibria with its two neighbouring solids. In rev-vdW-DF2's tests of this slab with Cl, CO and an adatom, a finer k-mesh than the energies' moved an energy of adsorption by up to 0.03 eV (1.5%), a wider cell (where the site was the same) by 0.02 eV (1.1%), and more held layers by 0.04 eV (2.2%), where the percentages are of those energies' mean size. The film is taken to be this form of the crystal, though it may grow in another, or be amorphous.", "method": "Plane-wave PAW DFT. rev-vdW-DF2 made the structures and vibrations, from starts that learned potentials proposed, and r²SCAN+rVV10, optB88-vdW and RPBE are single points on those structures. optB88-vdW is close kin to rev-vdW-DF2, so their agreement shows little, and RPBE has no dispersion, so it binds large fragments too weakly. A star marks what is adsorbed. Each fragment is alone in its cell on a clean face, where a film that grows is crowded and rough. Energies are electronic, with no zero-point energy unless they say so. The slab is Ru32Si32, with its lowest 32 atoms held, in a cell of 0.97 nm² by 22.5 Å, with a dipole correction. Its k-mesh is 2×2 shifted for structures and 3×3 for energies, which are extrapolated from a Gaussian smearing of 0.2 eV. Each energy had a search for lower electronic states. rev-vdW-DF2's also tested for a magnet, and the other methods have spin only where it found one. Free molecules and solids were relaxed in rev-vdW-DF2 too, in cells and meshes of their own, and each method has one cutoff for them and the slab. Atoms count as bonded within 1.22 times the sum of their covalent radii plus 0.1 Å, and hollows of different stacking aren't told apart. Wavenumbers are with the slab held still, so by the reduced mass the stretch of a bond to one of its atoms is too low, by up to about half where that atom is much the lighter.", "search": "The learned potential PET-MAD relaxed 40 starts, which were made by docking it at random sites. It then tried 16 changes to the lowest. Another learned potential relaxed 96 more starts. DFT relaxed 2 of the proposed structures.", "known_errors": ["Against 9 binding energies of H, O and small molecules on Ru, Rh and Ir, derived from measurements, the mean absolute error was 0.33 eV (29% of the mean size) in rev-vdW-DF2, 0.49 (43%) in r²SCAN+rVV10, 0.33 (29%) in optB88-vdW and 0.29 (25%) in RPBE. In rev-vdW-DF2, all of them were too strong. RPBE's error is mostly that of NH₃ and two alkanes, which it binds too weakly or not at all. In rev-vdW-DF2, 7 differences between them of over 0.2 eV (0.61 on average) were 25% off, and 100% had the right sign. So rev-vdW-DF2 missed our pass mark (0.2 eV and 25%, with differences under 50% off and 85% right in sign). Trends between faces are barely tested. No measured case had a halogen, a precursor or a large ligand, or was on Mo or a compound.", "In all 26 whole reactions that were checked against tabulated enthalpies (of metal halides, carbonyls and RuO₄), all four methods put the way from the gaseous precursor to the film too far uphill, by a mean 1.6 to 1.9 eV a molecule (47% to 57% of the mean size). Their spread doesn't show this error, and how it's shared among the steps is unknown.", "A random 75 early fragments were searched again, about three times as hard and from another seed. In rev-vdW-DF2 that found a state over 0.1 eV lower (3% of a mean formation energy) in 6 of them, by at most 0.8 eV. The larger ones among them had had about 50 to 65 starts on PET-MAD, where later ones have 112."], "first_starts_that_became_something_else_on_PET-MAD": {"Ru* + OH*": 4}, "formation_energy_eV": {"reaction": "Ru(solid) + H2O(g) → Ru(OH)* + 0.5 H2(g)", "rev-vdW-DF2": 1.05, "r²SCAN+rVV10": 0.97, "optB88-vdW": 0.94, "RPBE": 1.11, "range": "0.17 eV, 17% of their mean size (0.11 eV without RPBE)", "signs": "agree"}, "in_rev-vdW-DF2": {"bonded": "Ru to 2 Ru and 2 Si", "bonds_to_the_slab_Å": {"Ru1–Si(s)": [2.26, 2.28], "Ru1–Ru(s)": [2.63, 2.63]}, "own_bonds_Å": {"Ru1–O2": 1.88, "O2–H3": 0.98}, "bader_charge_e": -0.72, "bader_charges_e": {"Ru1": -0.29, "O2": -0.98, "H3": 0.55}, "work_function_eV": {"clean": 5.14, "with_it": 5.18}, "d_band_centre_of_the_bonded_atoms_when_clean_eV": -1.33, "largest_move_of_a_slab_atom_Å": 0.3, "wavenumbers_cm-1": "62 91 151 178 221 313 636 752 3630", "poses_and_their_eV_above_it_on_the_structures_mesh": [["Ru to 2 Ru and 2 Si", 0.0], ["Ru to 2 Ru and 2 Si; O to 1 Ru", 0.53]], "structure_Å": "Ru1 0.00 0.00 1.45; O2 -0.04 -0.06 3.33; H3 0.46 0.65 3.77; Si(s) 1.01 1.43 0.01; Si(s) -1.02 -1.44 0.01; Ru(s) 1.71 -1.24 -0.11; Ru(s) -1.75 1.20 -0.11"}, "run_times": ["a search for a fragment's poses with the learned potential PET-MAD (67 atoms): 123 s on 16 vCPUs (Intel Xeon).", "relaxations with a learned potential, and not DFT (67 atoms): 5 s on one shared H100.", "rev-vdW-DF2 relaxation of a slab, 3 runs (64 to 67 atoms): 22 to 264 s each on 16 vCPUs (AMD EPYC).", "rev-vdW-DF2 single point on a slab, with a search for lower electronic states, 3 runs (64 to 67 atoms): 13 to 232 s each on 16 vCPUs (AMD EPYC).", "r²SCAN+rVV10 single point on a slab, with a search for lower electronic states, 2 runs (64 to 67 atoms): 57 to 113 s each on 16 vCPUs (AMD EPYC).", "optB88-vdW single point on a slab, with a search for lower electronic states, 2 runs (64 to 67 atoms): 25 to 44 s each on 16 vCPUs (AMD EPYC).", "RPBE single point on a slab, with a search for lower electronic states, 2 runs (64 to 67 atoms): 15 to 31 s each on 16 vCPUs (AMD EPYC).", "rev-vdW-DF2 force constants of an adsorbate by finite differences in the DFT code (67 atoms): 235 s on 16 vCPUs (AMD EPYC)."]}